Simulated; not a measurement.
{"formula": "Cu6MnTaS8", "space_group": "P-4m2", "property": "band gap and magnetic moments under pressure", "method": {"name": "r²SCAN, from cells of slightly less and more volume with the shape and atoms relaxed, at 0 K", "program": "dft", "known_error": "In our tests of r²SCAN on nine mostly stiff crystals without moments, the gap's dE/d ln V was on average 1.0 eV from the measured one and its dE/dP 7 meV per GPa, though a soft crystal's error per GPa can be many times that, and those tests say nothing of a magnet's slopes."}, "notes": ["The slopes leave out spin–orbit coupling, which can change them.", "The remaining notes are on the crystal's structure and ground state.", "r²SCAN can choose the wrong magnetic order, or give one to a crystal that really has none."], "caution": "Some of these results are doubtful; see the notes after them.", "values": {"gap_slope_with_pressure_meV_per_GPa": null, "gap_slope_with_log_volume_eV": null, "least_direct_gap_slope_with_log_volume_eV": null, "log_moment_slope_with_log_volume": 0.15, "hydrostatic_bulk_modulus_GPa": 43.2}, "structure": {"cell": {"a": 7.698, "c": 5.453}, "sites": [["Cu", "1a", 0, 0, 0], ["Cu", "1b", 0.5, 0.5, 0], ["Cu", "4i", 0.253, 0.253, 0.5], ["Mn", "1c", 0.5, 0.5, 0.5], ["Ta", "1d", 0, 0, 0.5], ["S", "4j", 0.245, 0, 0.2563], ["S", "4k", 0.27, 0.5, 0.268]], "relaxed_in": "r²SCAN", "starting_structure": "a calculated one, made by putting other elements into a structure from the Materials Project or the Crystallography Open Database and relaxing it with the learned potential PET-OMat"}, "ground_state": {"method": "r²SCAN", "program": "dft", "energy_above_hull_meV_per_atom": 19, "band_gap_eV": 0.73, "band_gap_with_spin_orbit_eV": 0.7, "magnetic_order": "antiferromagnetic"}, "notes_on_the_results": {"notes": ["With 2% less and more volume (steps of 0.02 in ln V), and the shape and atoms relaxed, in the same magnetic order, the pressure changes by +0.91 and −0.82 GPa, which is a bulk modulus of 43.2 GPa. Each 1% of volume changes a by 0.34% and c by 0.33%.", "The r²SCAN gap changes by −20 meV when squeezed and by −8 meV when stretched. Those make no single slope, as the top of the valence bands moves to another k-point when squeezed. The squeezed side alone gives a dE/d ln V of 0.99 eV and the stretched side −0.39, and neither counts as a result.", "The least direct gap is given no slope, since the cell folds the bands of a smaller one.", "The integral of the spin density's size, which is 0.20 μB per atom, changes by −0.28% when squeezed and by +0.33% when stretched, so d ln m/d ln V is 0.15.", "The remaining notes are on the crystal's structure and ground state.", "Without a U, the gap in r²SCAN of a compound with moments on an open d shell can be several times too narrow."]}, "run_times": {"this_property": ["r²SCAN relaxation in a fixed cell, 5 runs (32 atoms, 72 k-points, spin-polarised): from 54 s (1 step) to 2.0 min (4 steps) on 16 vCPUs (AMD EPYC), summing to 7.5 min.", "r²SCAN single point with band energies, 3 runs (32 atoms, 72 k-points, spin-polarised): from 41 s (bands at 12 k-points) to 47 s (bands at 13 k-points) on 16 vCPUs (AMD EPYC), summing to 2.2 min.", "Together these used 2.6 vCPU-hours."]}}